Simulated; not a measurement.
{"formula": "Cr2ZrO8", "space_group": "Pmn2_1", "property": "spin–orbit splittings at the band edges", "method": {"name": "r²SCAN with spin–orbit coupling", "program": "dft", "known_error": "In our tests on 11 semiconductors with no atom heavier than tellurium, r²SCAN's split-off energies were typically 5% under the measured ones (in Carrier and Wei, arXiv:cond-mat/0403409), while its gaps are usually too narrow, and its spin splittings have had only one test against measurement (Sakano et al., arXiv:1205.3005)."}, "notes": ["The bands, and so the gap, were made self-consistent with spin–orbit coupling, with no atom moved.", "Coordinates of k are in the reciprocal axes of the conventional cell.", "The remaining notes are on the crystal's structure and ground state.", "In a chromate or an alkali metal's vanadate, the gap in r²SCAN can be too wide, as four were by 15 to 23% in our tests."], "values": {"r²SCAN_gap_without_the_coupling_eV": 2.61, "r²SCAN_gap_with_the_coupling_eV": 2.6, "valence_top_at": "Γ", "conduction_bottom_at": "near k = (0.21, 0.5, 0)", "valence_spin_splitting_meV": 0, "valence_spin_splitting_coefficient_α_eV_Å": "under 0.05", "conduction_spin_splitting_meV": 13}, "structure": {"cell": {"a": 5.68, "b": 7.622, "c": 8.814}, "sites": [["Cr", "2a", 0, 0.0369, 0], ["Cr", "2a", 0, 0.5852, 0.3233], ["Zr", "2a", 0, 0.2459, 0.6178], ["O", "2a", 0, 0.1021, 0.8203], ["O", "2a", 0, 0.1996, 0.1077], ["O", "2a", 0, 0.4018, 0.4266], ["O", "2a", 0, 0.7477, 0.4317], ["O", "4b", 0.2377, 0.9144, 0.0341], ["O", "4b", 0.2401, 0.5943, 0.2154]], "relaxed_in": "r²SCAN", "starting_structure": "a guess, made by putting other elements into another crystal's structure, and relaxing or resizing it with learned potentials"}, "ground_state": {"method": "r²SCAN", "program": "dft", "energy_above_hull_meV_per_atom": 0, "magnetic_order": "none"}, "notes_on_the_results": {"notes": ["Without the coupling, neither edge is a threefold level that lies clear of the other bands, so no split-off energy is given.", "Spins at the valence edge: the band's two branches lie within 1 meV of each other. Near Γ they have no splitting that is linear in k, or one with a coefficient under 0.05 eV Å. The fit gives about 0.013, which is too small to be resolved here.", "Spins at the conduction edge: the band's two branches lie 13 meV apart, with their spins along [0 1 0]. The edge is a valley away from the k-points at which time reversal makes them meet, so it has no linear coefficient."]}, "run_times": {"this_property": ["r²SCAN+SOC single point with band energies (22 atoms, 24 k-points, with a search for the band edges over many further k-points): 3.3 min on 16 vCPUs (Intel Xeon)."]}}